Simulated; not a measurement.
{"formula": "K2HfCl8", "space_group": "C2/m", "property": "effective masses", "method": {"name": "r²SCAN+rVV10 without spin–orbit coupling or phonons, as the bare bands' conductivity masses, averaged over each edge's carriers at 300 K", "program": "The DFT code and BoltzTraP2 26.3.1", "known_error": "We have no test on bands as narrow as its holes', whose masses depend strongly on the functional, and whose real carriers often hop as small polarons, while in our tests the electrons' masses of 12 semiconductors were 8% off HSE06's."}, "notes": ["A carrier's mass is the harmonic mean over directions.", "The distance to the next band is the least at one k-point, among the states within 0.1 eV of the edge.", "Values are capped at 50 mₑ. A heavier mass is only rough, and the interpolation's noise can make it far too light.", "Coordinates of k are in the reciprocal axes of the conventional cell.", "The remaining notes are on the crystal's structure and ground state.", "The gap of a halide in r²SCAN+rVV10 is typically 25 to 35% too narrow, by our tests."], "caution": "Some of these results are doubtful; see the notes after them.", "structure": {"cell": {"a": 11.686, "b": 8.768, "c": 7.58, "beta": 116.94}, "sites": [["K", "4i", 0.2627, 0, 0.6288], ["Hf", "2a", 0, 0, 0], ["Cl", "4i", 0.2037, 0, 0.9808], ["Cl", "4i", 0.4186, 0, 0.3667], ["Cl", "8j", 0.0837, 0.1956, 0.2598]], "relaxed_in": "r²SCAN+rVV10", "starting_structure": "a calculated one from the Alexandria database"}, "values": {"electron_mass_mₑ": 2.9, "electron_masses_by_direction_mₑ": {"at 12° from the normal to the bc plane": 0.97, "along b": "over 50", "at 12° from c": "over 50"}, "electron_density_of_states_mass_mₑ": 9.8, "effective_density_of_conduction_states_at_300_K_per_cm3": 7.7e+20, "conduction_bottom_at": "zone-boundary point k = (0, 0, 0.5)", "distance_to_the_next_conduction_band_eV": 1.2, "hole_mass_mₑ": 8.4, "hole_masses_by_direction_mₑ": {"at 13° from [101]": 4.8, "along b": 8.4, "at 14° from [10−1]": 30}, "hole_density_of_states_mass_mₑ": 8.3, "effective_density_of_valence_states_at_300_K_per_cm3": 6e+20, "valence_top_at": "zone-boundary point k = (0, 0, 0.5)", "distance_to_the_next_valence_band_eV": 0.03}, "ground_state": {"method": "r²SCAN+rVV10", "program": "dft", "energy_above_hull_meV_per_atom": 56, "magnetic_order": "none"}, "notes_on_the_results": {"notes": ["Electrons, whose edge lies at the zone-boundary point k = (0, 0, 0.5): 0.97 mₑ at 12° from the normal to the bc plane, 240 along b and 310 at 12° from c, with a harmonic mean of 2.89. Their density-of-states mass, with all bands and valleys, is 9.80 mₑ. At the edge's own wavevector, the next band lies 1.34 eV higher. Among the states within 0.1 eV of the edge, that vertical distance falls to about 1.20 eV.", "HSE06 puts the conduction bottom near k = (0.13, 0.02, 0.37), so the electrons' masses may differ from these.", "HSE06 puts the valence top near k = (0.13, 0.02, 0.37), so the holes' masses may differ from these."]}, "run_times": {"this_property": ["r²SCAN+rVV10 single point with band energies, 5 runs (11 atoms, 36 k-points): from 6 s (bands at 46 k-points) to 23 s (bands at 320 k-points) on 16 vCPUs, summing to 58 s.", "r²SCAN+rVV10 single point with band energies (11 atoms, 36 k-points, bands at 1 k-point): 10 s on 4 vCPUs (AMD EPYC).", "BoltzTraP2, band interpolation and Boltzmann transport (11 atoms, 6 bands, 565 irreducible k-points): 5 s on 4 vCPUs (Intel Xeon).", "Together these used 16 vCPU-minutes."]}}